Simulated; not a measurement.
{"formula": "RbBiVI6", "space_group": "P312", "property": "magnetic ground state among collinear orders", "method": {"name": "r²SCAN+U+rVV10 (U = 1 eV on V)", "program": "dft", "known_error": "On oxides and halides with a U in our tests, it told rightly whether a magnet has a net moment or is an antiferromagnet in 158 of 184, missed measured ordered moments by 0.3 μB on average, and gave an order to 10 of 11 that really have none. Its competing phases and elements may have used any of our builds. Put on one zero, their energies agreed within 0.13 meV per atom in nine of ten, but about one magnetic run in fifty ended in another state."}, "notes": ["The moments are spins alone, and a site's is that within a sphere whose radius is about 0.4 of its atom's shortest bond.", "The values with spin–orbit coupling rest on a further run, with no atom moved and the spins started along c. All the others leave it out.", "In our tests on five chlorides and bromides, the gap in r²SCAN with a U was up to 1.5 eV too narrow.", "With spin–orbit coupling a gap in r²SCAN+U+rVV10 is usually too narrow, so it needn't be nearer the real one than the gap without."], "caution": "Some of these results are doubtful; see the notes after them.", "values": {"magnetic_order": "antiferromagnetic", "kind_of_order_is_decided_in_this_method": false, "net_moment_μB_per_formula_unit": 0.0, "site_moments_μB": {"V": [2.69, -2.69]}, "with_spin_orbit": {"sizes_of_spin_moments_μB": {"V": 2.69}}, "without_it_on_the_same_k_points": {"sizes_of_spin_moments_μB": {"V": 2.69}}, "list_of_orders": [{"order": "the ground state's order (spins opposed in 2/3 of the V–V pairs at 7.68 Å and all at 7.74 Å)", "energy_meV_per_magnetic_atom": -0.4}, {"order": "spins opposed in 2/3 of the V–V pairs at 7.68 Å and none at 7.74 Å", "energy_meV_per_magnetic_atom": -0.4}, {"order": "spins opposed in none of the V–V pairs at 7.68 Å and all at 7.74 Å", "energy_meV_per_magnetic_atom": -0.1}, {"order": "parallel spins", "energy_meV_per_magnetic_atom": 0}]}, "structure": {"cell": {"a": 7.684, "c": 7.74}, "sites": [["Rb", "1a", 0, 0, 0], ["Bi", "1d", "1/3", "2/3", 0.5], ["V", "1f", "2/3", "1/3", 0.5], ["I", "6l", 0.3796, 0.0208, 0.2787]], "relaxed_in": "r²SCAN+U+rVV10 (U = 1 eV on V)", "starting_structure": "a calculated one from the Alexandria database"}, "ground_state": {"method": "r²SCAN+U+rVV10", "program": "dft", "energy_above_hull_meV_per_atom": 48}, "notes_on_the_results": {"notes": ["By their coarse meshes of k-points, the list's energies can be several meV off.", "The magnetic order is undecided, since the lowest states are too close to rank with confidence. One of them has a net moment of 3.0 μB per formula unit, and the values are for another. Spins are opposed in 2/3 of the V–V pairs at 7.68 Å and in all at 7.74 Å. The spins form alternating (101) layers, 5.0 Å apart. With its spins parallel, the net moment is 3.00 μB per formula unit, which counts the spin outside the spheres too. The spins lie 7.7 Å or more apart and hardly couple, so they would be paramagnetic at all but the lowest temperatures.", "This is the lowest state found from five collinear starts. The list's distances and energies, per V, are from rougher runs with fewer k-points, on the structure relaxed from parallel spins. With the full k-points, and relaxed only where that promised a gain, this state lies 0.4 meV per V below parallel spins. Relaxing this order promised next to no gain, so its structure is the one to which the parallel start relaxed. The gap depends on the order: in r²SCAN+U+rVV10 and on the same k-points, another state, with a net moment of 3.0 μB per formula unit, has a gap that is 0.11 eV narrower. The list leaves out the state without moments, which lies at +3096.", "The ground state's band edges weren't searched for again with spin–orbit coupling, so its gap with that may be too wide."]}}